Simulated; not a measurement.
{"material": "amorphous SiO₂/largely crystalline HfO₂ with an oxide layer of 75% Be and 25% Li", "family": "dipole layers between amorphous silica and largely crystalline hafnia", "design": {"dopant": "Li", "codopant": "Be", "share": 75}, "added_cations_1e14_per_cm2": {"Be": 5.44, "Li": 1.81}, "method": "Learned potentials made this structure. NEP89 quenched the two films, and PET-MAD relaxed them, and then, with every mass set to 25 u, melted the middle of the stack at 5000 K, held it at 3200 K for 4.5 ps, cooled it to 1400 K in 9 ps and then to 100 K, and relaxed it. r²SCAN at 500 eV (PAW, Γ point, dipole correction) then relaxed it for up to 12 steps, towards 0.12 eV/Å. Atoms tagged 0 stayed where the potentials put them, and those tagged 2 moved as one body. The undoped stacks' and crystalline oxides' values were calculated beforehand in the DFT code, with the same PAW files. A threshold shift is the vacuum step of a blank, which is the same stack with a layer of HfO₂, less this stack's.", "check_against_measurements": "This method missed its check: for six elements, differences between mean shifts were 0.32 V off, where 0.25 was allowed and predicting no change gives 0.44. That supports a large change's direction, and not its size. The other quantities are unchecked. No measured shift was compared for Be. No measured shift was compared for Li.", "limits": "There is no silicon channel, gate metal or fixed charge, and the layer was put at the interface by hand. The potentials have no explicit long-range electrostatics. PET-MAD's energies favour large dipoles more than r²SCAN's do, so it probably exaggerates differences between layers. The slab's free faces can set its gap. The melt's height is fixed by an assumed volume for each oxide, which the added thickness mostly repeats.", "note": "This is one small glass. Its step scatters from glass to glass by 0.6 to 1.2 V, depending on the layer, so only the mean of many is a prediction. A state's shares are as the DFT code divides it among the atoms, and another division would give other shares.", "zero_of_the_shifts": "The blank only adds HfO₂ to HfO₂, which should shift nothing, yet its vacuum step lies 0.26 ± 0.05 V from that of the stack with no layer, for an unknown cause. So the zero of these shifts is unsure by about that much, and those from the blank were mostly more negative than the measured ones. This layer's mean shift is negative from the blank and positive from the stack with no layer, so the calculation doesn't show which way it moves a threshold.", "threshold_shift_of_all_cells_V": {"mean": -0.21, "standard_error": 0.079, "cells": 128, "mean_from_the_stack_with_no_layer": 0.055}, "r2SCAN": {"vacuum_step_hafnia_less_silica_eV": -1.166, "slab_gap_eV": 3.849, "highest_filled_state_shares": {"O": 0.94, "Si": 0.0, "Hf": 0.03, "Be": 0.02, "Li": 0.0}, "lowest_empty_state_shares": {"O": 0.44, "Si": 0.0, "Hf": 0.56, "Be": 0.0, "Li": 0.0}, "threshold_shift_V": -0.249, "largest_force_left_eV_per_angstrom": 0.252, "dopants": {"Be": {"effective_coordination_number": 3.44, "oxygen_bond_angstrom": 1.596, "share_of_its_oxygens_on_Si": 0.11, "share_of_its_oxygens_on_Hf": 0.89}, "Li": {"effective_coordination_number": 3.52, "oxygen_bond_angstrom": 2.016, "share_of_its_oxygens_on_Si": 0.0, "share_of_its_oxygens_on_Hf": 1.0}}, "Si_O_Si_bridges": 45, "oxygens_on_one_Si": 6, "O_O_bonds": 0}, "structure_from_the_learned_potentials": {"cell_angstrom": [10.5, 10.5, 27.0], "elements": "O O O O O Si Si O Si Si Si O Si Si O O O Si O Si Si O O Si Si Si O O O O O Si O O O O O O O O Si O O O Si O O O O O O O O Si O O O Si Si O Si Si Si O Si O Si O O O O O Hf O O O Hf O Hf O O O O O O O Hf O O O Hf Hf O O O O Hf O O O O O O Hf Hf O Hf O Hf O O Hf O O Hf Hf O O Hf O Hf O Hf O Hf O Hf O O Hf O Hf O O Hf O O O O O O O Hf Hf Be O O Be Li Be O O Li O Be O Be O Be", "tags": "101011000000111100101101001100010011001110100001010111001011010010110110211222221212112212212221212111111112222111222112211211122212121221211211111111111111111", "positions_angstrom": [[9.559, 7.236, 10.075], [6.463, 9.793, 5.153], [8.387, 5.937, 12.111], [7.145, 3.904, 5.534], [5.731, 5.482, 12.215], [9.304, 0.746, 8.89], [5.062, 9.721, 5.991], [4.737, 3.018, 6.077], [2.286, 0.317, 6.071], [1.471, 7.931, 7.34], [6.609, 5.971, 8.426], [3.157, 4.156, 7.807], [2.097, 5.675, 11.71], [9.595, 5.924, 11.037], [1.24, 8.163, 8.951], [2.496, 4.638, 12.85], [5.326, 6.929, 8.052], [5.747, 4.28, 6.269], [2.729, 7.169, 11.936], [3.699, 2.698, 7.267], [0.074, 8.519, 10.028], [4.72, 3.531, 10.722], [3.79, 0.089, 5.435], [5.67, 3.863, 11.998], [8.681, 3.822, 6.102], [6.807, 9.943, 8.42], [9.823, 9.897, 9.625], [2.602, 9.882, 12.397], [4.597, 8.189, 5.881], [6.177, 4.528, 7.82], [0.676, 4.201, 8.446], [3.985, 2.297, 10.008], [8.748, 3.639, 7.722], [8.982, 10.395, 5.214], [0.476, 5.827, 11.833], [6.85, 6.052, 9.989], [1.889, 9.407, 6.782], [8.011, 6.479, 7.706], [9.766, 2.118, 9.644], [7.685, 0.781, 8.787], [2.153, 4.148, 9.088], [4.516, 2.015, 8.486], [5.352, 9.821, 12.488], [9.978, 0.842, 7.43], [9.97, 1.032, 5.814], [5.452, 10.163, 7.53], [8.366, 7.775, 5.391], [2.413, 2.725, 9.854], [2.732, 6.909, 7.087], [0.597, 8.654, 11.558], [0.962, 0.732, 5.207], [1.725, 8.222, 14.126], [4.098, 1.006, 10.974], [1.867, 8.402, 12.531], [9.45, 2.54, 5.455], [2.49, 1.681, 6.944], [6.826, 7.916, 11.91], [7.912, 9.303, 5.732], [6.724, 9.47, 11.527], [6.42, 9.402, 9.908], [9.066, 6.73, 6.446], [6.903, 6.365, 11.576], [4.341, 6.862, 6.742], [4.889, 5.607, 5.837], [4.003, 0.219, 12.359], [9.337, 5.275, 5.764], [9.756, 3.609, 8.976], [7.871, 10.478, 12.007], [0.046, 7.358, 6.776], [2.416, 5.32, 10.154], [9.332, 4.534, 10.231], [7.828, 9.237, 7.366], [9.58, 9.322, 20.307], [7.258, 2.027, 17.425], [6.649, 1.168, 14.53], [0.193, 0.572, 20.027], [6.912, 7.571, 21.398], [5.76, 2.322, 21.837], [4.321, 2.32, 20.318], [2.952, 9.313, 21.78], [4.598, 9.416, 18.261], [0.508, 5.822, 21.843], [10.092, 6.069, 18.182], [5.761, 5.825, 21.837], [9.559, 8.943, 18.068], [0.056, 4.65, 14.96], [6.912, 4.072, 21.403], [2.951, 5.816, 21.791], [3.269, 3.078, 15.683], [0.194, 4.07, 20.03], [9.577, 2.322, 20.31], [2.038, 4.356, 14.792], [2.915, 0.57, 19.832], [5.44, 4.07, 20.021], [2.952, 2.312, 21.796], [1.524, 4.681, 17.092], [9.579, 5.822, 20.306], [5.684, 4.218, 16.256], [0.508, 2.319, 21.847], [6.608, 6.776, 14.801], [4.876, 2.462, 18.259], [3.824, 0.906, 13.824], [4.552, 8.357, 15.858], [1.704, 0.638, 14.407], [5.769, 9.837, 14.966], [3.877, 5.85, 18.056], [8.53, 0.561, 13.907], [5.442, 7.568, 20.012], [4.323, 5.818, 20.317], [2.918, 7.558, 19.831], [8.199, 2.325, 21.775], [8.354, 7.225, 17.639], [5.093, 3.305, 13.38], [6.286, 7.145, 17.498], [1.66, 7.567, 21.416], [1.659, 4.067, 21.423], [8.168, 4.072, 19.818], [9.015, 7.735, 15.797], [5.161, 6.287, 15.974], [8.168, 0.576, 19.818], [6.909, 0.572, 21.401], [1.045, 2.445, 14.351], [10.277, 9.403, 16.25], [8.199, 9.322, 21.768], [5.078, 2.528, 15.149], [9.695, 2.572, 18.082], [5.801, 0.618, 17.896], [2.916, 4.059, 19.839], [0.509, 9.319, 21.844], [4.325, 9.318, 20.309], [6.652, 9.601, 16.808], [1.661, 0.568, 21.419], [10.444, 10.274, 14.05], [0.196, 7.572, 20.022], [6.636, 3.786, 18.001], [5.76, 9.322, 21.83], [8.2, 5.826, 21.77], [9.081, 2.888, 15.702], [8.17, 7.57, 19.815], [7.096, 3.265, 11.619], [8.024, 5.113, 17.312], [5.438, 0.572, 20.016], [9.952, 4.255, 16.966], [1.935, 6.404, 18.04], [5.502, 8.534, 17.308], [3.184, 6.085, 15.226], [9.046, 0.404, 16.085], [8.422, 2.98, 12.066], [3.08, 9.549, 17.019], [8.848, 1.82, 16.85], [1.559, 10.461, 16.211], [1.726, 7.794, 16.707], [3.234, 3.724, 17.652], [7.54, 9.206, 14.279], [9.997, 3.134, 14.442], [9.2, 2.405, 13.16], [7.781, 7.755, 14.79], [4.746, 0.728, 16.207], [2.386, 7.447, 15.29]]}, "structure_after_r2SCAN": {"cell_angstrom": [10.5, 10.5, 27.0], "elements": "O O O O O Si Si O Si Si Si O Si Si O O O Si O Si Si O O Si Si Si O O O O O Si O O O O O O O O Si O O O Si O O O O O O O O Si O O O Si Si O Si Si Si O Si O Si O O O O O Hf O O O Hf O Hf O O O O O O O Hf O O O Hf Hf O O O O Hf O O O O O O Hf Hf O Hf O Hf O O Hf O O Hf Hf O O Hf O Hf O Hf O Hf O Hf O O Hf O Hf O O Hf O O O O O O O Hf Hf Be O O Be Li Be O O Li O Be O Be O Be", "tags": "101011000000111100101101001100010011001110100001010111001011010010110110211222221212112212212221212111111112222111222112211211122212121221211211111111111111111", "positions_angstrom": [[9.597, 7.216, 10.093], [6.463, 9.793, 5.153], [8.436, 5.93, 12.129], [7.145, 3.904, 5.534], [5.849, 5.394, 12.287], [9.308, 0.725, 8.898], [5.062, 9.721, 5.991], [4.737, 3.018, 6.077], [2.286, 0.317, 6.071], [1.471, 7.931, 7.34], [6.609, 5.971, 8.426], [3.157, 4.156, 7.807], [2.136, 5.614, 11.66], [9.644, 5.908, 11.062], [1.255, 8.156, 8.944], [2.534, 4.467, 12.68], [5.326, 6.929, 8.052], [5.747, 4.28, 6.269], [2.825, 7.05, 11.96], [3.699, 2.698, 7.267], [0.109, 8.504, 10.038], [4.731, 3.693, 10.61], [3.79, 0.089, 5.435], [5.76, 3.801, 11.863], [8.681, 3.822, 6.102], [6.807, 9.943, 8.42], [9.857, 9.886, 9.628], [2.896, 9.696, 11.622], [4.597, 8.189, 5.881], [6.177, 4.528, 7.82], [0.676, 4.201, 8.446], [4.047, 2.38, 9.992], [8.748, 3.639, 7.722], [8.982, 10.395, 5.214], [0.526, 5.801, 11.841], [6.862, 5.986, 9.989], [1.889, 9.407, 6.782], [8.011, 6.479, 7.706], [9.722, 2.123, 9.661], [7.69, 0.77, 8.791], [2.157, 4.143, 9.08], [4.516, 2.015, 8.486], [5.41, 9.737, 12.407], [9.978, 0.842, 7.43], [9.97, 1.032, 5.814], [5.452, 10.163, 7.53], [8.366, 7.775, 5.391], [2.445, 2.738, 9.872], [2.732, 6.909, 7.087], [0.685, 8.594, 11.551], [0.962, 0.732, 5.207], [2.199, 8.666, 13.92], [4.41, 1.135, 10.922], [2.115, 8.454, 12.312], [9.45, 2.54, 5.455], [2.49, 1.681, 6.944], [6.9, 7.878, 11.824], [7.912, 9.303, 5.732], [6.784, 9.437, 11.453], [6.415, 9.335, 9.856], [9.066, 6.73, 6.446], [6.952, 6.316, 11.568], [4.341, 6.862, 6.742], [4.889, 5.607, 5.837], [4.079, 0.148, 12.118], [9.337, 5.275, 5.764], [9.759, 3.611, 8.969], [7.891, 10.506, 11.846], [0.046, 7.358, 6.776], [2.397, 5.364, 10.079], [9.364, 4.505, 10.258], [7.828, 9.237, 7.366], [9.435, 9.06, 19.935], [7.134, 1.855, 17.056], [6.561, 0.87, 14.365], [0.048, 0.31, 19.655], [6.766, 7.309, 21.026], [5.615, 2.06, 21.465], [4.176, 2.058, 19.946], [2.807, 9.051, 21.408], [4.485, 9.176, 17.942], [0.363, 5.56, 21.471], [9.936, 5.832, 17.804], [5.616, 5.563, 21.465], [9.423, 8.679, 17.787], [-0.097, 4.464, 14.607], [6.767, 3.81, 21.031], [2.806, 5.554, 21.419], [3.148, 2.818, 15.403], [0.048, 3.808, 19.658], [9.432, 2.06, 19.938], [1.93, 4.188, 14.588], [2.77, 0.308, 19.46], [5.295, 3.808, 19.649], [2.806, 2.05, 21.424], [1.374, 4.51, 16.718], [9.434, 5.56, 19.934], [5.548, 4.018, 15.888], [0.363, 2.057, 21.475], [6.445, 7.101, 14.549], [4.784, 2.171, 17.887], [3.648, 0.796, 13.533], [4.333, 8.077, 15.632], [1.688, 0.545, 14.398], [5.865, 9.397, 14.698], [3.701, 5.607, 17.697], [8.528, 0.623, 13.811], [5.297, 7.306, 19.64], [4.178, 5.556, 19.945], [2.773, 7.296, 19.459], [8.054, 2.063, 21.403], [8.188, 7.026, 17.274], [5.194, 3.07, 13.167], [6.096, 6.779, 17.181], [1.515, 7.305, 21.044], [1.513, 3.805, 21.051], [8.023, 3.81, 19.446], [9.004, 7.499, 15.5], [5.058, 6.049, 15.578], [8.023, 0.314, 19.446], [6.764, 0.31, 21.028], [0.98, 2.327, 14.083], [10.203, 9.243, 16.016], [8.054, 9.06, 21.396], [4.965, 2.204, 14.879], [9.578, 2.39, 17.694], [5.792, 0.341, 17.565], [2.77, 3.797, 19.467], [0.364, 9.057, 21.472], [4.18, 9.056, 19.937], [6.596, 9.168, 16.608], [1.515, 0.306, 21.046], [10.436, 10.195, 13.985], [0.051, 7.31, 19.65], [6.481, 3.587, 17.653], [5.615, 9.06, 21.458], [8.055, 5.564, 21.398], [8.978, 2.513, 15.234], [8.025, 7.308, 19.443], [7.148, 3.247, 11.343], [7.885, 4.865, 16.903], [5.293, 0.31, 19.644], [9.803, 4.054, 16.562], [1.786, 6.272, 17.656], [5.308, 8.204, 17.047], [3.105, 5.989, 14.931], [8.892, 0.16, 15.987], [8.527, 2.853, 11.592], [2.947, 9.808, 17.027], [8.739, 1.616, 16.546], [1.391, 10.438, 16.202], [1.647, 7.708, 16.382], [3.036, 3.563, 17.366], [7.74, 9.154, 14.032], [9.966, 2.97, 14.035], [9.245, 2.309, 12.754], [7.875, 7.695, 14.444], [4.678, 0.344, 15.908], [2.756, 7.619, 15.14]]}, "run_times": ["melt and quench of 2 cells with the learned potential PET-MAD, 64 runs (159 atoms): 2,230 to 5,603 s each on 4 vCPUs (AMD EPYC, Intel Xeon).", "r²SCAN relaxation, 128 runs (159 atoms): 107 to 1,411 s each on 16 vCPUs (AMD EPYC, Intel Xeon).", "HSE06 single point, 4 runs (159 atoms): 487 to 757 s each on 16 vCPUs (AMD EPYC, Intel Xeon)."]}